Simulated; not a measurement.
{"formula": "MnMoS4", "space_group": "P-6m2", "property": "refractive index and optical absorption", "method": {"name": "r²SCAN+rVV10 by independent particles, moved to HSE06's gap, without excitons, local fields, phonons or spin–orbit coupling", "program": "dft", "known_error": "We have no test on magnets, and in our tests on 54 other crystals with direct gaps over 1.2 eV, it missed the refractive index measured below the gap by 3% on average."}, "notes": ["In a magnet one shift for all transitions is crude, and those within an ion's own shell, which colour many such crystals, are missing. Its magnetic order, with its orbitals, has less symmetry than the given structure, and so adds to any difference between polarisations. Domains, or warmth, would average that part out. Local fields would lower the index and the absorption most for light polarised perpendicular to its layers. In our tests on four layered semiconductors, that index less the one within the layers was 0.2 to 0.6 too high, so a large birefringence may be half the real one, and a small one many times too small or of the wrong sign.", "HSE06 can hold up moments and open a false gap in a compound that is really a metal, as many with one d electron or a mixed valence are.", "The onsets share the error of HSE06's gap. In our tests on 44 magnetic insulators of 3d metals, HSE06 missed the measured gap, mostly an edge of absorption, by 0.7 eV on average, and was usually too wide.", "The remaining notes are on the crystal's structure and ground state.", "Without a U, the gap in r²SCAN+rVV10 of a compound with moments on an open d shell can be several times too narrow.", "r²SCAN+rVV10 can choose the wrong magnetic order, or give one to a crystal that really has none."], "caution": "Some of these results are doubtful; see the notes after them.", "values": {"refractive_index_at_long_wavelengths": 3.49, "electronic_permittivity": 12.2, "refractive_index_at_589_nm": 4.37, "refractive_index_at_589_nm_by_polarisation": {"across c": 4.83, "along c": 3.25}, "birefringence_at_long_wavelengths": 0.618, "birefringence_at_589_nm": 1.676, "abbe_number": null, "onset_of_direct_absorption_at_1_per_μm_eV": 1.52, "onset_above_band_gap_eV": 0.63, "onset_of_direct_absorption_at_10_per_μm_eV": 1.95, "direct_absorption_at_589_nm_per_μm": 15, "efficiency_of_an_ideal_solar_cell_0.5_μm_thick_by_direct_absorption_percent": 16.1}, "structure": {"cell": {"a": 3.198, "c": 12.05}, "sites": [["Mn", "1a", 0, 0, 0], ["Mo", "1d", "1/3", "2/3", 0.5], ["S", "2h", "1/3", "2/3", 0.1168], ["S", "2i", "2/3", "1/3", 0.3716]], "relaxed_in": "r²SCAN+rVV10", "starting_structure": "a calculated one from the Open Quantum Materials Database"}, "ground_state": {"method": "r²SCAN+rVV10", "program": "dft", "energy_above_hull_meV_per_atom": 85, "magnetic_order": "antiferromagnetic"}, "notes_on_the_results": {"notes": ["Every transition is moved up by 0.40 eV, which makes the least direct gap 1.24 eV, as in HSE06. The band gap in HSE06 is 0.89 eV, and without phonons nothing is absorbed between the two.", "The transition across r²SCAN+rVV10's least direct gap is forbidden or nearly so: its Kane energy 2|p|²/m is under 0.01 eV. The first transition at that point whose mean Kane energy is 1 eV or more lies 1.05 eV higher.", "Some polarisation reaches 1 per μm at 1.40 eV, and at 1.76 eV all of them do, a spread of 0.36 eV. By axis, it is first reached at 1.58 eV across c and 1.40 eV along c.", "Up to 8 eV, the mean ε₂, smoothed by 0.1 eV, has peaks of 18 at 3.4 eV and 12 at 5.2 eV.", "Light of 589 nm lies above the direct gap, so the index there is the real part of a complex one, which we haven't tested and which can change fast with the wavelength. The mean index doesn't rise from 656 nm to 486, where it is 4.39 and 4.19, so it has no Abbe number.", "Sunlight (AM1.5G) offers 52.1 mA/cm² above the band gap of 0.89 eV, of which a film 500 nm thick on a mirror, with no reflection at its front, absorbs 29.5 by direct transitions. With only the radiative loss of a perfect absorber with that gap, a film's efficiency would be 16.1%. With so indirect a gap a real film also absorbs with a phonon's help, as silicon does, and could be far more efficient.", "The order of its spins splits polarisations that the given structure makes alike, so the spread of the onsets is unsure, and the birefringence may owe something to that order.", "The remaining notes are on the crystal's structure and ground state.", "The crystal's relaxation moved far from the starting structure.", "The crystal's relaxation began in space group Amm2 with 6 atoms in the primitive cell, and ended within 0.03 Å of the higher symmetry of space group P-6m2.", "A non-collinear magnetic order, of which none was calculated, is likely to be lower.", "In its magnetic order, a distortion strains the crystal by up to 0.3% and shifts atoms by up to 0.04 Å, which is averaged out in the structure that is given."]}, "run_times": {"this_property": ["HSE06 single point with band energies (24 atoms, 24 k-points, bands at 7 k-points, spin-polarised): 3.1 min on 16 vCPUs (AMD EPYC).", "HSE06 single point with band energies (24 atoms, 24 k-points, bands at 7 k-points, spin-polarised): 1.9 min on 32 vCPUs (AMD EPYC).", "PBEsol+U single point, 4 runs (24 atoms, 9 k-points, spin-polarised): 16 to 21 s each on 4 vCPUs (AMD EPYC), summing to 77 s.", "PBEsol+U search for the lowest filling of the orbitals (24 atoms, 9 k-points, spin-polarised, light settings): 3.6 min on 4 vCPUs (AMD EPYC).", "r²SCAN+rVV10 single point with independent-particle optics (24 atoms, 144 k-points, 231 bands, k·p interpolation between the k-points, spin-polarised): 4.2 min on 16 vCPUs (AMD EPYC).", "r²SCAN+rVV10 single point with independent-particle optics (24 atoms, 144 k-points, 1 k-point for the optics, 73 empty bands, spin-polarised): 2.5 min on 16 vCPUs (AMD EPYC).", "Together these used 3.9 vCPU-hours."]}}